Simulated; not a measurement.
{"property": "XPS core-level shifts at a defect", "host": "zinc-blende InP", "formula": "InP", "space_group": "F-43m", "defect": "an interstitial H next to an interstitial H", "symbol": "H_i–H_i(0)", "charge": 0, "series": ["Core-level shifts of the host's atoms around an interstitial guest next to an interstitial H in zinc-blende InP"], "method": "Every value is calculated by DFT, and not measured, in the plane-wave PAW program VASP 6.6.1. The cell has 216 sites, on a lattice from r²SCAN in our DFT code, with one mean-value k-point, a cutoff of 320 eV and the PAW files H, In and P_GW. The In that gets a hole has In_d instead, whose d shell is in the valence, both with the hole and without, but not in the relaxation or the table of atoms. The start is the lowest state of this charge in an earlier search of many sites, shapes and spins, in r²SCAN and HSE06. Its relaxation is in the meta-GGA r²SCAN, as a closed shell. That state's bonds, charges and core levels are used to choose at most three atoms, within 5.5 Å of the defect. On that structure, r²SCAN, the screened hybrid HSE06 and the GGA PBEsol give each one's binding energy as the difference of two total energies (ΔSCF), without and with a whole core hole. Its electron leaves the cell, the valence electrons relax, and the atoms and the other core electrons are held. The hole has no spin, and there is no spin–orbit coupling. Such an energy holds a constant of the PAW file, so only its shift is given, from a reference in the same supercell. Our own code aligns each cell with the perfect one by its far atoms' core levels, and takes out the potential of a charged defect's images, as Kumagai and Oba's point charges (Phys. Rev. B 89, 195205) in the crystal's calculated static permittivity. Bader charges are from critic2, with the smooth valence density summed in the whole density's basins, so they can differ from all-electron ones. The warm-ups start from neutral atoms' density, which in a charged cell draws a harmless warning from VASP's mixer (BRMIX).", "definitions": "A positive shift is to a higher binding energy. It's that between two peaks of one sample, with one Fermi level, in the limit of few defects. A defect that moves the Fermi level also moves all the peaks together, which isn't counted. A charged defect's own potential is counted, with no screening by free carriers or by a nearby defect of the other sign. The initial-state part is from the Kohn–Sham core level in the ground state, and the screening part is the rest, which is negative where the electrons screen the hole better than at the reference. The final state is the one that an SCF with a closed shell reached, and there are no satellites, widths or intensities. Few atoms lie beside a dilute defect, so a shift doesn't show that its peak could be seen. A small v is a vacancy.", "lab_check": "This method missed its lab check, whose mark was a mean miss of 25%. On 36 shifts of a host's atom with one or two known bonds changed, r²SCAN's mean miss was 0.63 eV, or 56% of the measured shifts' mean size (59% in HSE06 and 52% in PBEsol). Of the 34 that were measured at 0.3 eV or more, it gave 33 the right sign and 1 almost no shift, but it gave the smaller shift of Si–H in silicon the wrong sign. All are lines of O, C, Si, Ge or As, so no metal's line was checked, and none was measured at a lone defect in a bulk crystal. They are of the same bond at a surface, at an interface or in a film, where its strain, screening and charge differ. Our shift was too large in 13 of the 14 where our defect was charged (mostly O–H), and too small in 15 of the 22 where it was neutral. On 6 shifts between two forms of a guest, mostly in heavily doped or implanted samples, r²SCAN's mean miss was 2.55 eV (89%), with every sign right. Most of that miss is from two shifts in SiO₂ between forms of opposite charge, which it made about 2.5 times too large.", "known_error": "In our tests in r²SCAN, a cell about twice as large moved 35 shifts at 16 charged defects by a mean 0.02 eV (1.5% of their mean size) and at most 0.08, and 12 shifts at 6 neutral ones by a mean 0.04 eV (6%) and at most 0.15, at a deep defect in silicon. A cutoff of 600 eV with harder PAW files for the light elements moved 20 shifts by a mean 0.01 eV (0.7%). Like atoms' core levels in the perfect cells differ by up to 0.04 eV, and mostly by under 0.01, so a shift of under 0.1 eV means little. Searching 61 defects again, with three times the random moves, found a lower state at 7 of their 183 stable charges (4%).", "notes": ["H has no core level.", "With one k-point, atoms that should be alike beside a deep defect in silicon can differ in their places and shifts, and the most shifted of them is the one given. This host's narrow gap probably gives it the same error.", "In our tests on a few gas molecules, the frozen core of this PAW file for P made P 2p shifts about 8% larger than all-electron ΔSCF's in PySCF."], "lines": [{"line": "P 2p", "atom": "P10", "which": "of the P at and around the defect, the one with the largest initial-state shift, which is on or near a site of its own, 3.0 Å from the nearest part of the defect", "neighbours_in_r²SCAN": "4 In at 2.55 to 2.58 Å", "Bader_charge_in_r²SCAN_e": -0.82, "against": "the line of P in the perfect crystal", "shift_eV": {"r²SCAN": -0.05, "HSE06": -0.04, "PBEsol": -0.04}, "agreement_between_methods": "The three methods agree that it's within 0.1 eV of zero. They span 0.01 eV.", "parts_in_r²SCAN_eV": {"initial_state": -0.04, "screening": -0.01}, "alignment_and_images_included_in_r²SCAN_eV": 0.01, "reference_sites_in_r²SCAN": [{"neighbours": "4 In at 2.56 Å", "Bader_charge_e": -0.82}]}, {"line": "In 3d", "atom": "In6", "which": "of the In at and around the defect, the one with the largest initial-state shift, which is on or near a site of its own, 2.4 Å from the nearest part of the defect", "neighbours_in_r²SCAN": "4 P at 2.54 to 2.59 Å", "Bader_charge_in_r²SCAN_e": 0.84, "against": "the line of In in the perfect crystal", "shift_eV": {"r²SCAN": 0.02, "HSE06": 0.01, "PBEsol": 0.0}, "agreement_between_methods": "The three methods agree that it's within 0.1 eV of zero. They span 0.02 eV.", "parts_in_r²SCAN_eV": {"initial_state": 0.02, "screening": 0.0}, "alignment_and_images_included_in_r²SCAN_eV": 0.01, "reference_sites_in_r²SCAN": [{"neighbours": "4 P at 2.56 Å", "Bader_charge_e": 0.82}]}], "structure_in_r²SCAN": {"shape": "One H lies between the sites, with 1 H at 0.75 Å, 4 In at 2.42 to 2.88 Å and 1 P at 2.57 Å. One H lies between the sites, with 1 H at 0.75 Å, 4 In at 2.41 to 2.85 Å and 1 P at 2.57 Å. Those two atoms are 0.75 Å apart.", "largest_force_eV_per_Å": 0.02, "triplet_above_the_closed_shell_at_this_structure_and_k_point_eV": 1.71, "nearest_and_most_shifted_atoms": {"columns": "atom, x, y and z (Å from the defect's middle), Bader charge (e), and initial-state shift (eV; In 3d and P 2p) from its own site in the perfect crystal, or for one of the defect's own atoms from its reference. The initial-state shifts of In are rough here, with the d shell frozen, which has moved them by up to 0.6 eV, or more than their size", "rows": ["H1 0.373 0.018 -0.020 -0.04 –", "H2 -0.372 -0.018 0.020 -0.05 –", "In3 -1.497 -1.530 1.528 +0.84 +0.06", "In4 1.495 -1.529 -1.512 +0.84 +0.06", "In5 1.494 1.510 1.528 +0.84 +0.06", "In6 -1.495 1.510 -1.511 +0.84 +0.06", "P7 2.942 -0.008 0.007 -0.83 +0.00", "P8 -2.943 -0.010 0.008 -0.83 +0.00", "P9 0.000 -0.010 -2.964 -0.82 -0.04", "P10 0.000 2.962 0.008 -0.82 -0.04", "P11 -0.001 -0.009 2.978 -0.82 -0.04", "P12 -0.001 -2.980 0.008 -0.82 -0.04", "In13 4.423 1.465 -1.467 +0.82 +0.00", "In14 -4.424 1.464 1.481 +0.82 +0.00", "In15 -4.423 -1.483 -1.466 +0.82 +0.00", "In16 4.422 -1.482 1.480 +0.82 +0.00"]}, "primitive_cell_Å": ["2.9534 -2.9534 0.0000", "-2.9534 0.0000 -2.9533", "2.9534 2.9534 0.0000"], "supercell_matrix": [[-3, -6, -3], [-3, 0, 3], [-3, 0, -3]], "nearest_image_Å": 17.7}, "run_times": ["r²SCAN relaxation in VASP, with core levels and a triplet's single point (218 atoms): 1,291 s on 16 vCPUs (AMD EPYC).", "r²SCAN relaxation of the perfect cell in VASP, with core levels (216 atoms): 286 s on 16 vCPUs (Intel Xeon).", "r²SCAN single points without a core hole and with each, in VASP, from a semilocal warm-up, 4 runs (216 to 218 atoms): 763 to 1,246 s each on 16 vCPUs (AMD EPYC, Intel Xeon).", "HSE06 single point without a core hole, in VASP, from a semilocal warm-up, 4 runs (216 to 218 atoms): 1,899 to 2,700 s each on 16 vCPUs (AMD EPYC, Intel Xeon).", "HSE06 single point with a core hole, in VASP, from a semilocal warm-up, 4 runs (216 to 218 atoms): 1,796 to 2,738 s each on 16 vCPUs (AMD EPYC, Intel Xeon).", "PBEsol single points without a core hole and with each, in VASP, from a semilocal warm-up, 4 runs (216 to 218 atoms): 291 to 702 s each on 16 vCPUs (AMD EPYC).", "PBEsol single point without a core hole, in VASP, from a semilocal warm-up (216 atoms): 126 s on 16 vCPUs (Intel Xeon).", "r²SCAN single point in VASP, and its Bader charges in critic2, 2 runs (216 to 218 atoms): 446 to 467 s each on 16 vCPUs (AMD EPYC)."]}